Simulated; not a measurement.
{"formula": "Ca4Mg3Ag", "space_group": "P4/mmm", "property": "surface energy and work function", "of": {"face": "(1 0 0)", "termination": "half a plane of Ca, with Mg3Ag at 1.94 Å beneath it as cut"}, "method": {"name": "r²SCAN on a slab", "program": "dft", "known_error": "In our r²SCAN tests, work functions were 0.2 eV too low on average and up to 0.7 (37 faces of 16 crystals), and five elements' mean surface energies within 21% of measurement; compounds' are untested."}, "notes": ["The surface stress is rough: in our test on one face of a metal, it went from 0.8 to 1.9 N/m with the mesh and the thickness.", "The cut leaves half of one plane on each side, and a face that ends in a whole plane can have very different values.", "The cut breaks 19.6 Ca–Mg (3.41 to 3.44 Å), 8.2 Ca–Ca (3.50 to 3.87 Å) and 6.5 Ca–Ag (3.25 Å) bonds per nm², for the two new faces together.", "The slab is bare and stoichiometric. A learned potential (PET-OMat) chose its cut and starting positions, from which r²SCAN relaxed it, with its middle held. A reconstruction may have been missed, and no other thickness was tried."], "values": {"surface_energy_J_per_m2": 0.8, "work_function_eV": 2.89, "tensile_surface_stress_averaged_over_directions_N_per_m": 0.6, "outer_atoms_move_out_from_slab_middle_A": {"Ca": {"least": -0.23, "greatest": 0.0}}}, "structure": {"cell": {"a": 3.874, "c": 15.772}, "sites": [["Ca", "2g", 0, 0, 0.1291], ["Ca", "2g", 0, 0, 0.389], ["Mg", "1c", 0.5, 0.5, 0], ["Mg", "2h", 0.5, 0.5, 0.2574], ["Ag", "1d", 0.5, 0.5, 0.5]], "relaxed_in": "r²SCAN", "starting_structure": "a calculated one from the Alexandria database", "slab": {"atoms": 24, "thickness_A": 11.6, "surface_cell": {"a": 3.87, "b": 15.77, "gamma": 90.0}}}, "ground_state": {"method": "r²SCAN", "program": "dft", "energy_above_hull_meV_per_atom": 42, "magnetic_order": "none"}, "notes_on_the_results": {"notes": ["Another cut of this face gives 0.73 J/m², as the mean of its two sides."]}, "run_times": {"this_property": ["The learned potential PET-OMat, first guess at the structure, which DFT may not use (8 atoms): 7 s on 4 vCPUs (Intel Xeon).", "The learned potential PET-OMat, screening and relaxations of candidate slabs, 3 runs (at most 112 atoms): from 22 s (1 face) to 4.7 min (15 faces) on 16 vCPUs (AMD EPYC), summing to 5.8 min.", "r²SCAN relaxation in a fixed cell, 3 runs (cell with vacuum): from 43 s (24 atoms, 30 k-points, 3 steps) to 98 s (32 atoms, 20 k-points, 4 steps) on 16 vCPUs (Intel Xeon), summing to 3.5 min.", "r²SCAN relaxation in a fixed cell, 2 runs (8 atoms, 100 k-points, cell with vacuum): 30 s (3 steps) and 40 s (4 steps) on 4 vCPUs (Intel Xeon).", "r²SCAN single point, 3 runs (cell with vacuum): from 68 s (24 atoms, 56 k-points) to 2.1 min (32 atoms, 42 k-points) on 16 vCPUs (Intel Xeon), summing to 5.0 min.", "r²SCAN single point, 5 runs (8 atoms): from 37 s (980 k-points) to 86 s (1,008 k-points) on 4 vCPUs (Intel Xeon), summing to 4.8 min.", "Together these used 4.2 vCPU-hours.", "These runs were for 5 cuts of its faces together."]}}